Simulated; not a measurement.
{"formula": "La2RhAgZn4", "space_group": "Amm2", "property": "plasma frequency and Fermi velocity", "method": {"name": "r²SCAN", "program": "The DFT code and BoltzTraP2 26.3.1", "known_error": "In our tests on 28 metals, its plasma frequencies missed the measured ones by 13% in the median and were mostly too high, most of all in the magnets Fe and FeSn, at 1.7 and 2.6 times the measured."}, "notes": ["BoltzTraP2 interpolated the bands from 1475 irreducible k-points. The sums over the Fermi surface are at 300 K, without spin–orbit coupling. The plasma frequency is Drude's, unscreened. All electrons are taken to have one mean free path λ, which isn't calculated. Correlations that make electrons heavier are left out."], "structure": {"cell": {"a": 7.185, "b": 4.481, "c": 9.965}, "sites": [["La", "2a", 0, 0, 0], ["La", "2b", 0.5, 0, 0.145], ["Rh", "2a", 0, 0, 0.2678], ["Ag", "2b", 0.5, 0, 0.8536], ["Zn", "4c", 0.1839, 0, 0.7066], ["Zn", "4c", 0.3033, 0, 0.4263]], "relaxed_in": "r²SCAN", "starting_structure": "a calculated one from the Open Quantum Materials Database"}, "values": {"plasma_frequency_eV": 3.58, "rms_fermi_velocity_1e5_m_per_s": 4.45, "resistivity_times_mean_free_path_1e-16_ohm_m2": 18.0, "lowest_plasma_frequency_eV": 3.04, "highest_plasma_frequency_eV": 4.31, "resistivity_times_mean_free_path_along_best_axis_1e-16_ohm_m2": 13.2, "resistivity_times_mean_free_path_along_worst_axis_1e-16_ohm_m2": 22.4}, "ground_state": {"method": "r²SCAN", "program": "dft", "energy_above_hull_meV_per_atom": 46, "magnetic_order": "none"}, "notes_on_the_results": {"notes": ["The plasma frequency is 4.31 eV along b, 3.28 along a and 3.04 along c, with a root mean square of 3.58. On their own k-mesh, these sums have 0.50 states per eV and atom at the Fermi level.", "The resistivity times λ is 13.2 × 10⁻¹⁶ Ω m² along b, 21.8 along a and 22.4 along c, with a harmonic mean of 18.0."]}, "run_times": {"this_property": ["r²SCAN single point with band energies (8 atoms, 288 k-points, bands at 102 k-points): 35 s on 4 vCPUs (AMD EPYC).", "r²SCAN single point with band energies, 6 runs (8 atoms, 288 k-points): from 17 s (bands at 228 k-points) to 42 s (bands at 1,475 k-points) on 16 vCPUs (AMD EPYC), summing to 2.6 min.", "BoltzTraP2, band interpolation and Boltzmann transport, 4 runs (8 atoms, 5 bands): from 4 s (102 irreducible k-points) to 13 s (1,475 irreducible k-points) on 4 vCPUs (AMD EPYC), summing to 26 s.", "Together these used 45 vCPU-minutes."]}}